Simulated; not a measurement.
{"formula": "Cs2TlCd2Br7", "space_group": "I4/mmm", "property": "orbital make-up of the electronic states", "method": {"name": "r²SCAN+rVV10, with Löwdin's projections of the states", "program": "our DFT code", "known_error": "In our tests on 61 crystals, our DFT code and VASP agreed within 0.05 eV on a centre and 1 point on a share nine times in ten, but another choice of orbitals often changes a share by 10 to 60% of itself, and typically moves a centre by 0.1 eV, or by 0.3 for an early metal's d and 0.7 for a metal's p."}, "notes": ["Our DFT code projects the states on free atoms' orbitals, made orthogonal by Löwdin's method, and our own script averages over energy, so counts and shares are approximate.", "A shell's centre is the mean energy of the middle 80% of its filled states, over all its element's atoms, and its marks are the means around their 10% and 90% points. Its count includes its share of the bonds, so a formally empty shell has one too.", "In our tests against measurement (in arXiv:1505.05245 and arXiv:2007.11150), r²SCAN put the d states of Zn and Cd 1.6 to 3.2 eV too high.", "Energies are from the valence-band top, and states are counted down to −17 eV. A shell may have gaps between its marks, so its centre is a mean and needn't be a level. Weight in a distant band can pull a mark far out, and the centre too.", "The shares of the highest filled and the lowest empty state are means over any states that are degenerate with them. Those within 0.3 eV can differ, since a flatter band nearby can outweigh that state.", "The empty d shell of Cs isn't projected on, so the other atoms' shares take in part of that weight.", "These states are calculated without spin–orbit coupling, which would split Br 4p, Cs 5p and Tl 6p.", "The remaining notes are on the crystal's structure and ground state.", "Without spin–orbit coupling, the gap in r²SCAN+rVV10 of a halide of Tl or Pb is typically about 10% too narrow."], "caution": "Some of these results are doubtful; see the notes after them.", "structure": {"cell": {"a": 5.463, "c": 28.105}, "sites": [["Cs", "4e", 0, 0, 0.1781], ["Tl", "2a", 0, 0, 0], ["Cd", "4e", 0, 0, 0.4016], ["Br", "2b", 0, 0, 0.5], ["Br", "4e", 0, 0, 0.3055], ["Br", "8g", 0, 0.5, 0.0896]], "relaxed_in": "r²SCAN+rVV10", "starting_structure": "a calculated one from the Alexandria database"}, "values": {"filled_shells": {"Cs 5p": {"electrons_per_atom": 6.0, "centre_eV": -6.79, "lower_mark_eV": -6.9, "upper_mark_eV": -6.8}, "Tl 6s": {"electrons_per_atom": 2.0, "centre_eV": -3.44, "lower_mark_eV": -4.0, "upper_mark_eV": -0.9}, "Tl 6p": {"electrons_per_atom": 0.7, "centre_eV": null, "lower_mark_eV": null, "upper_mark_eV": -0.9}, "Cd 4d": {"electrons_per_atom": 10.0, "centre_eV": -7.28, "lower_mark_eV": -7.5, "upper_mark_eV": -7.0}, "Br 4p": {"electrons_per_atom": 5.6, "centre_eV": -1.24, "lower_mark_eV": -3.2, "upper_mark_eV": -0.3}}, "shares_within_0.3_eV_of_the_valence_band_top_percent": {"Br 4p": 96, "Cd 4d": 2, "the rest": 1}, "shares_within_0.3_eV_of_the_conduction_band_bottom_percent": {"Br 4p": 15, "the rest": 84}, "shares_of_the_highest_filled_state_percent": {"Br 4p": 97, "Cd 4d": 2, "Tl 6p": 1, "the rest": 1}, "shares_of_the_lowest_empty_state_percent": {"Br 4p": 13, "the rest": 87}}, "ground_state": {"method": "r²SCAN+rVV10", "program": "our DFT code", "energy_above_hull_meV_per_atom": 43, "magnetic_order": "none"}, "notes_on_the_results": {"notes": ["Part of Tl 6p lies far down, among the s bands, which pull its lower mark down to −13.8 eV, and can pull its centre too, which comes out at −3.67 eV, so neither is given as a value.", "The highest energy at which Cs 5p holds most of the states is −6.70 eV, and the next band begins 1.80 eV above that.", "The rest of the states lies in shells that aren't named, such as most elements' outer s, or in no orbital, as between the atoms. At the conduction-band bottom it is so large that the named shells are a poor description. Most metals' empty p shells aren't projected on, so their neighbours' counts and shares take in part of that weight."]}, "run_times": {"this_property": ["Our DFT code, r²SCAN+rVV10 single point with density of states (12 atoms, 5×5×5 k-mesh, 11×11×11 k-mesh for the density of states): 43 s on 16 vCPUs (Intel Xeon)."]}}